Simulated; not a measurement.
{"formula": "LiAlSi2O6", "space_group": "C2/c", "property": "relaxed structure and ground state", "method": {"name": "vdW-DF2", "program": "VASP 6.6.1", "in_general": "The crystal is relaxed with density functional theory in VASP, a plane-wave PAW code, using vdW-DF2, a nonlocal van der Waals functional, with spin. DFT starts from a learned potential's guess (PET-MAD or PET-OMat) where that lies near the starting structure, and from the starting structure too where the guess goes far. A few collinear magnetic orders are tried wherever a moment survives, and the relaxation keeps the starting symmetry unless such an order lowers it. All this is at 0 K, for perfectly ordered crystals, without zero-point energy, spin–orbit coupling or a Hubbard U. VASP gives the energies, forces and stresses, and our own optimiser moves the atoms and the cell, with the stress corrected for the finite cutoff."}, "values": {"volume_Å3_per_atom": 10.29, "density_g_per_cm3": 3.0, "formation_energy_eV_per_atom": -3.004, "band_gap_eV": 5.32, "least_direct_gap_eV": 5.43, "magnetic_order": "none"}, "structure": {"cell": {"a": 9.704, "b": 8.532, "c": 5.318, "beta": 110.78}, "sites": [["Li", "4e", 0, 0.2314, 0.25], ["Al", "4e", 0, 0.5967, 0.25], ["Si", "8f", 0.2058, 0.0929, 0.7379], ["O", "8f", 0.1103, 0.4169, 0.1415], ["O", "8f", 0.133, 0.2647, 0.6967], ["O", "8f", 0.1451, 0.0183, 0.4308]], "relaxed_in": "vdW-DF2", "starting_structure": "a measured one from the Crystallography Open Database", "before_relaxation": {"space_group": "C2/c", "cell": {"a": 9.462, "b": 8.392, "c": 5.221, "beta": 110.18}, "sites": [["Li", "4e", 0, 0.2253, 0.25], ["Al", "4e", 0, 0.5933, 0.25], ["Si", "8f", 0.2059, 0.0935, 0.7441], ["O", "8f", 0.1097, 0.4177, 0.1406], ["O", "8f", 0.1353, 0.2671, 0.6995], ["O", "8f", 0.1434, 0.0133, 0.4417]]}}, "measured": ["Measured at 293 K: a = 9.462 Å, b = 8.392 Å, c = 5.221 Å and β = 110.18° (Acta Crystallographica B, 1999; COD 2003129). The relaxed volume is 5.8% larger. In the measured cell, the relaxed fractional coordinates put every atom within 0.08 Å of its measured place."], "notes_on_the_results": {"notes": ["Relaxed LiAlSi₂O₆: space group C2/c, 20 atoms in the primitive cell, 10.29 Å³ per atom, 3.00 g/cm³", "Neighbours: Li has 6 O (2 at 2.10, 2 at 2.28 and 2 at 2.29 Å). Al has 6 O (2 at 1.85, 2 at 1.98 and 2 at 2.07 Å) [AlO₆ octahedron, uneven bonds, angles 79 to 100°]. Si has 4 O (1 at 1.61, 2 at 1.65 and 1 at 1.67 Å) [SiO₄ tetrahedron, angles 103 to 117°]. O1 has 1 Si at 1.67 Å, 2 Al at 1.98 and 2.07 Å and 1 Li at 2.10 Å. O2 has 1 Si at 1.61 Å, 1 Al at 1.85 Å (Si–O–Al 149°) and 1 Li at 2.28 Å. O3 has 2 Si at 1.65 Å (139° apart) and 1 Li at 2.29 Å. The shortest Li–Si distance is 2.91 Å, Li–Al 3.04 Å, Si–Si 3.10 Å, Al–Al 3.13 Å and Al–Si 3.17 Å.", "Formation energy: −3.004 eV per atom, from bcc Li (space group Im-3m), fcc Al (space group Fm-3m), Si (space group Fd-3m) and O₂ molecules.", "Magnetism: no moments survive from a start with parallel spins.", "Band gap (vdW-DF2): 5.32 eV, indirect, from the zone-boundary point k = (1, 0, 0) to Γ. The least direct gap is 5.43 eV, at Γ. Here k is in the reciprocal axes of the conventional cell."]}, "run_times": {"this_calculation": ["VASP, vdW-DF2 single point, 2 runs (20 atoms): 32 s (30 k-points, spin-polarised, light settings) and 1.8 min (108 k-points) on 32 vCPUs.", "The learned potential PET-OMat, finite-difference Hessian to precondition DFT's relaxation (20 atoms): 10 s on 4 vCPUs (AMD EPYC).", "VASP, vdW-DF2 relaxation (20 atoms, 30 k-points, 4 steps): 2.1 min on 32 vCPUs (AMD EPYC).", "VASP, vdW-DF2 single point with band energies (20 atoms, 48 k-points, bands at 115 k-points): 65 s on 32 vCPUs (AMD EPYC).", "Together these used 3.0 vCPU-hours."]}}